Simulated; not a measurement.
{"formula": "Zn4Si2O7(OH)2·H2O", "space_group": "Imm2", "property": "relaxed structure and ground state", "method": {"name": "B3LYP", "program": "dft", "in_general": "The crystal is relaxed with density functional theory in a plane-wave PAW code, using B3LYP, a hybrid functional that was fitted to molecules, with a fifth of exact exchange, with spin. DFT starts from a learned potential's guess (PET-MAD or PET-OMat) where that lies near the starting structure, and from the starting structure too where the guess goes far. A few collinear magnetic orders are tried wherever a moment survives, and the relaxation keeps the starting symmetry unless such an order lowers it. All this is at 0 K, for perfectly ordered crystals, without zero-point energy, spin–orbit coupling, a Hubbard U or long-range dispersion forces. Here r²SCAN relaxes each crystal first and searches its magnetic orders. B3LYP then relaxes it again on a coarser k-mesh, and its energy is corrected to the usual mesh by the change that r²SCAN shows between the two. In HSE06, where we tested it, that leaves an error of about 2 meV per atom in an insulator, and up to 20 in a metal. Where both functionals give a crystal no moments and a gap of over 0.15 eV, and r²SCAN shows that the coarser mesh displaces its structure, that is corrected in the same way."}, "notes": ["Its formula, as written here, counts as 2 formula units."], "structure": {"cell": {"a": 8.519, "b": 10.798, "c": 5.175}, "sites": [["Zn", "8e", 0.2016, 0.1643, 0], ["H", "4c", 0.374, 0, 0.1677], ["H", "4c", 0.4118, 0, 0.6462], ["Si", "4d", 0, 0.1468, 0.5062], ["O", "2a", 0, 0, 0.5816], ["O", "2b", 0, 0.5, 0.0284], ["O", "4c", 0.2996, 0, 0.0273], ["O", "4d", 0, 0.1681, 0.1956], ["O", "8e", 0.1578, 0.2058, 0.6355]], "relaxed_in": "B3LYP", "starting_structure": "a measured one from the Crystallography Open Database", "before_relaxation": {"space_group": "Imm2", "cell": {"a": 8.367, "b": 10.73, "c": 5.115}, "sites": [["Zn", "8e", 0.2047, 0.1613, 0], ["H", "4c", 0.374, 0, 0.1904], ["H", "4c", 0.4256, 0, 0.6432], ["Si", "4d", 0, 0.1465, 0.5076], ["O", "2a", 0, 0, 0.5912], ["O", "2b", 0, 0.5, 0.0195], ["O", "4c", 0.305, 0, 0.041], ["O", "4d", 0, 0.1669, 0.1938], ["O", "8e", 0.1602, 0.2055, 0.6362]]}}, "values": {"volume_Å3_per_atom": 11.9, "density_g_per_cm3": 3.36, "formation_energy_eV_per_atom": -1.905, "band_gap_eV": 5.37, "least_direct_gap_eV": 5.59, "magnetic_order": "none"}, "measured": ["Measured at an unlisted temperature: a = 8.367 Å, b = 10.730 Å and c = 5.115 Å (Zeitschrift für Kristallographie, 1977; COD 9008269). The relaxed volume is 3.7% larger. In the measured cell, the relaxed fractional coordinates put every atom within 0.12 Å of its measured place."], "notes_on_the_results": {"notes": ["Relaxed Zn₄Si₂O₇(OH)₂·H₂O (its formula unit is taken as Zn₂H₂SiO₅): space group Imm2, 20 atoms in the primitive cell, 11.90 Å³ per atom, 3.36 g/cm³", "Neighbours: Zn has 4 O (3 at 1.97 and 1 at 1.99 Å) [ZnO₄ tetrahedron]. H1 and H2 have 1 O at 0.96 to 0.97 Å, and face 1 O at 2.15 to 2.19 Å (O–H···O 155 to 169°). Si has 4 O (1 at 1.62 and 3 at 1.63 Å) [SiO₄ tetrahedron]. O1 has 2 Si at 1.63 Å (152° apart). O2 has 2 H at 0.97 Å (102° apart). O3 has 1 H at 0.96 Å and 2 Zn at 1.97 Å (Zn–O–Zn 129°). O4 and O5 have 1 Si at 1.62 to 1.63 Å and 2 Zn at 1.97 to 1.99 Å. The shortest Zn–Si distance is 3.08 Å, Si–Si 3.17 Å and Zn–Zn 3.29 Å.", "Formation energy: −1.905 eV per atom, from hcp Zn (space group P6_3/mmc), H₂ molecules, Si (space group Fd-3m) and O₂ molecules.", "Magnetism: no moments.", "r²SCAN had relaxed the crystal to 11.49 Å³ per atom.", "Band gap (B3LYP): 5.37 eV, indirect, from the zone-boundary point k = (0, 0.5, 0.5) to Γ. The least direct gap is 5.59 eV, at Γ. On this structure r²SCAN's gap is 3.75 eV, from a point near k = (0, 0.83, 0.42) to Γ, and its least direct gap is 3.94 eV. Here k is in the reciprocal axes of the conventional cell."]}, "run_times": {"this_calculation": ["r²SCAN single point, 3 runs (20 atoms): from 7 s (3×3×3 k-mesh) to 45 s (45 k-points, spin-polarised) on 4 vCPUs, summing to 83 s.", "r²SCAN relaxation (20 atoms, 45 k-points, 8 steps): 1.9 min on 4 vCPUs (Intel Xeon).", "r²SCAN relaxation (20 atoms, 192 k-points, 2 steps): 13 s on 16 vCPUs (AMD EPYC).", "B3LYP relaxation (20 atoms, 3×3×3 k-mesh, 9 steps): 4.3 min on 16 vCPUs (Intel Xeon).", "r²SCAN single point with band energies (20 atoms, 45 k-points, bands at 55 k-points): 8 s on 16 vCPUs (AMD EPYC).", "r²SCAN single point with band energies (20 atoms, 45 k-points, bands at 24 k-points): 31 s on 4 vCPUs (Intel Xeon).", "B3LYP single point with band energies (20 atoms, 32 k-points, bands at 2 k-points): 33 s on 16 vCPUs (AMD EPYC).", "Together these used 98 vCPU-minutes."]}}